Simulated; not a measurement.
{"formula": "K2NaZn2H5C4O14", "space_group": "P2_1/c", "property": "electric field gradients and quadrupole couplings", "method": {"name": "r²SCAN+rVV10", "program": "dft", "known_error": "In our tests on 74 crystals, 83 quadrupole couplings of various elements lay typically 10% from the measured ones, and within 25% four times in five, though small ones can be far off."}, "notes": ["The gradients are for atoms at rest. Vzz is the tensor's principal value of largest size. A coupling is the size of eQVzz/h, for the isotope's tabulated quadrupole moment Q (Stone, IAEA, INDC(NDS)-0833, 2021). A site's number counts its element's sites in the structure's order.", "Our tests had no ²H. Where water or a CH₃, NH₃ or NH₄ group turns, a measured coupling is an average, and can be far smaller.", "The remaining notes are on the crystal's structure and ground state.", "The gap in r²SCAN+rVV10 is typically 20 to 30% too narrow, by our tests."], "caution": "Some of these results are doubtful; see the notes after them.", "values": {"sites": {"K": {"Vzz_1e21_V_per_m2": -1.88, "asymmetry": 0.81, "isotope": "39K", "quadrupole_coupling_size_MHz": 2.74, "highest_NQR_line_MHz": 1.51}, "Na": {"Vzz_1e21_V_per_m2": 1.92, "asymmetry": 0.57, "Vzz_axis": "at 86° to its shortest bond (to O)", "isotope": "23Na", "quadrupole_coupling_size_MHz": 4.83, "highest_NQR_line_MHz": 2.54}, "Zn": {"Vzz_1e21_V_per_m2": 1.7, "asymmetry": 0.77, "isotope": "67Zn", "quadrupole_coupling_size_MHz": 5.03, "highest_NQR_line_MHz": 1.38}, "H1": {"Vzz_1e21_V_per_m2": -0.31, "asymmetry": 0.72, "isotope": "2H", "quadrupole_coupling_size_MHz": 0.022, "highest_NQR_line_MHz": 0.02}, "H2": {"Vzz_1e21_V_per_m2": 2.44, "asymmetry": 0.14, "isotope": "2H", "quadrupole_coupling_size_MHz": 0.169, "highest_NQR_line_MHz": 0.133}, "H3": {"Vzz_1e21_V_per_m2": 2.92, "asymmetry": 0.12, "isotope": "2H", "quadrupole_coupling_size_MHz": 0.202, "highest_NQR_line_MHz": 0.158}, "C1": {"Vzz_1e21_V_per_m2": 2.84, "asymmetry": 0.18}, "C2": {"Vzz_1e21_V_per_m2": 3.13, "asymmetry": 0.15}, "O1": {"Vzz_1e21_V_per_m2": 12.5, "asymmetry": 0.55, "isotope": "17O", "quadrupole_coupling_size_MHz": 7.72, "highest_NQR_line_MHz": 2.2}, "O2": {"Vzz_1e21_V_per_m2": -11.5, "asymmetry": 0.96, "isotope": "17O", "quadrupole_coupling_size_MHz": 7.12, "highest_NQR_line_MHz": 1.9}, "O3": {"Vzz_1e21_V_per_m2": -10.8, "asymmetry": 0.74, "isotope": "17O", "quadrupole_coupling_size_MHz": 6.68, "highest_NQR_line_MHz": 1.84}, "O4": {"Vzz_1e21_V_per_m2": 11.7, "asymmetry": 0.58, "isotope": "17O", "quadrupole_coupling_size_MHz": 7.27, "highest_NQR_line_MHz": 2.06}, "O5": {"Vzz_1e21_V_per_m2": 12.2, "asymmetry": 0.75, "isotope": "17O", "quadrupole_coupling_size_MHz": 7.53, "highest_NQR_line_MHz": 2.08}, "O6": {"Vzz_1e21_V_per_m2": -13.7, "asymmetry": 0.82, "isotope": "17O", "quadrupole_coupling_size_MHz": 8.49, "highest_NQR_line_MHz": 2.32}, "O7": {"Vzz_1e21_V_per_m2": 12.1, "asymmetry": 0.24, "isotope": "17O", "quadrupole_coupling_size_MHz": 7.48, "highest_NQR_line_MHz": 2.22}}}, "structure": {"cell": {"a": 5.139, "b": 10.779, "c": 11.408, "beta": 113.76}, "sites": [["K", "4e", 0.0375, 0.1636, 0.5757], ["Na", "2a", 0, 0, 0], ["Zn", "4e", 0.3288, 0.6066, 0.2949], ["H", "2d", 0.5, 0, 0.5], ["H", "4e", 0.0572, 0.6938, 0.6819], ["H", "4e", 0.3804, 0.6616, 0.7301], ["C", "4e", 0.2873, 0.0769, 0.3197], ["C", "4e", 0.4244, 0.1286, 0.933], ["O", "4e", 0.0596, 0.065, 0.3383], ["O", "4e", 0.2093, 0.1705, 0.9482], ["O", "4e", 0.2445, 0.7064, 0.7569], ["O", "4e", 0.2864, 0.1164, 0.2138], ["O", "4e", 0.3317, 0.6209, 0.4705], ["O", "4e", 0.4048, 0.0907, 0.8221], ["O", "4e", 0.4691, 0.5477, 0.0892]], "relaxed_in": "r²SCAN+rVV10", "starting_structure": "a measured one from the Crystallography Open Database"}, "ground_state": {"method": "r²SCAN+rVV10", "program": "dft", "energy_above_hull_meV_per_atom": 0, "magnetic_order": "none"}, "notes_on_the_results": {"notes": ["Where the asymmetry is near 1, Vzz's sign and axis say little."]}, "run_times": {"this_property": ["r²SCAN+rVV10 single point with electric field gradients (56 atoms, 72 k-points): 27 s on 16 vCPUs (AMD EPYC)."]}}